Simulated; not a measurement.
{"formula": "NaCoF3", "space_group": "Cmcm", "property": "refractive index and optical absorption", "method": {"name": "r²SCAN+U by independent particles, moved to HSE06's gap, without excitons, local fields, phonons or spin–orbit coupling", "program": "dft", "known_error": "We have no test on magnets, and in our tests on 54 other crystals with direct gaps over 1.2 eV, it missed the refractive index measured below the gap by 3% on average."}, "notes": ["In a magnet one shift for all transitions is crude, and those within an ion's own shell, which colour many such crystals, are missing.", "The onsets share the error of HSE06's gap. In our tests on 44 magnetic insulators of 3d metals, HSE06 missed the measured gap, mostly an edge of absorption, by 0.7 eV on average, and was usually too wide.", "Coordinates of k are in the reciprocal axes of the conventional cell.", "The remaining notes are on the crystal's structure and ground state.", "A real form can lie above another if it is made at high pressure or temperature. DFT can also misrank two forms, as r²SCAN puts rutile above anatase, and hcp Co above bcc.", "In our tests on five chlorides and bromides, the gap in r²SCAN with a U was up to 1.5 eV too narrow. We have tested no fluoride, whose gap may be several eV too narrow.", "r²SCAN+U can choose the wrong magnetic order, or give one to a crystal that really has none."], "caution": "Some of these results are doubtful; see the notes after them.", "values": {"refractive_index_at_long_wavelengths": 1.48, "electronic_permittivity": 2.18, "refractive_index_at_589_nm": 1.49, "refractive_index_at_589_nm_by_polarisation": {"along a": 1.49, "along b": 1.48, "along c": 1.49}, "birefringence_at_long_wavelengths": 0.017, "birefringence_at_589_nm": 0.018, "abbe_number": 73, "onset_of_direct_absorption_at_1_per_μm_eV": 5.11, "onset_above_band_gap_eV": 0.11, "onset_of_direct_absorption_at_10_per_μm_eV": 7.23, "direct_absorption_at_589_nm_per_μm": 0, "efficiency_of_an_ideal_solar_cell_0.5_μm_thick_by_direct_absorption_percent": 0.0}, "measured": ["Measured on NaCoF3 (Pnma): refractive index 1.455 (at 589 nm)."], "structure": {"cell": {"a": 3.064, "b": 9.943, "c": 7.483}, "sites": [["Na", "4c", 0, 0.2528, 0.25], ["Co", "4a", 0, 0, 0], ["F", "4c", 0, 0.9219, 0.25], ["F", "8f", 0, 0.3696, 0.5613]], "relaxed_in": "r²SCAN+U (U = 2.3 eV on Co)", "starting_structure": "a calculated one from the Materials Project"}, "ground_state": {"method": "r²SCAN+U", "program": "dft", "energy_above_hull_meV_per_atom": 15, "magnetic_order": "antiferromagnetic"}, "notes_on_the_results": {"notes": ["Every transition is moved up by 1.17 eV, which makes the least direct gap 5.01 eV, as in HSE06. That is also its band gap, to within 0.02 eV.", "The transition across r²SCAN+U's least direct gap, at the zone-boundary point k = (0.5, 0.5, 0), is forbidden or nearly so: its Kane energy 2|p|²/m is under 0.01 eV. No transition at that point up to 3.0 eV higher has a mean Kane energy of 1 eV.", "Some polarisation reaches 1 per μm at 5.06 eV, but from 5.62 to 5.88 eV none does, and only at 6.31 eV do they all. By axis, it is first reached at 5.06 eV along a, 6.31 eV along b and 5.89 eV along c. In between, the strongest absorption falls back to 0.00 per μm, at 5.78 eV.", "Up to 12 eV, the mean ε₂, smoothed, has peaks of 0.21 at 6.2 eV, 0.48 at 7.3 eV, 1.9 at 9.5 eV and 1.6 at 10.5 eV.", "A weaker band lies below the main absorption, and the onset at 1 per μm may be either's.", "The remaining notes are on the crystal's structure and ground state.", "The crystal lies 15 meV per atom above another structure of this formula, a measured one (COD 1546379) in space group Pnma."]}, "run_times": {"this_property": ["HSE06 single point with band energies (10 atoms, 48 k-points, bands at 1 k-point, spin-polarised): 31 s on 16 vCPUs (AMD EPYC).", "r²SCAN+U single point with independent-particle optics, 2 runs (10 atoms, 400 k-points, spin-polarised): 33 s (1 k-point for the optics, 27 empty bands) and 2.8 min (37 empty bands) on 16 vCPUs (AMD EPYC).", "Together these used 61 vCPU-minutes."]}}